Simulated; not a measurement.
{"formula": "C14H10N2O2", "space_group": "P-1", "property": "spin–orbit splittings at the band edges", "method": {"name": "r²SCAN with spin–orbit coupling", "program": "dft", "known_error": "In our tests on 11 semiconductors with no atom heavier than tellurium, r²SCAN's split-off energies were typically 5% under the measured ones (in Carrier and Wei, arXiv:cond-mat/0403409), while its gaps are usually too narrow, and its spin splittings have had only one test against measurement (Sakano et al., arXiv:1205.3005)."}, "notes": ["The bands, and so the gap, were made self-consistent with spin–orbit coupling, with no atom moved.", "The crystal has an inversion, which with time reversal keeps every level twofold, so no band's spins are split.", "Coordinates of k are in the reciprocal axes of the conventional cell."], "caution": "The crystal's structure or ground state is in some doubt; see the notes after the results.", "values": {"r²SCAN_gap_without_the_coupling_eV": 1.9, "r²SCAN_gap_with_the_coupling_eV": 1.9, "valence_top_at": "zone-boundary point k = (0.5, 0.5, −0.5)", "conduction_bottom_at": "near k = (−0.25, 0.13, 0.42)", "valence_spin_splitting_meV": 0, "valence_spin_splitting_coefficient_α_eV_Å": 0, "conduction_spin_splitting_meV": 0, "conduction_spin_splitting_coefficient_α_eV_Å": 0}, "structure": {"cell": {"a": 8.011, "b": 8.831, "c": 8.896, "alpha": 120.05, "beta": 100.33, "gamma": 89.68}, "sites": [["C", "2i", 0.0177, 0.2023, 0.306], ["C", "2i", 0.0393, 0.7059, 0.7815], ["C", "2i", 0.0525, 0.9647, 0.7564], ["C", "2i", 0.1679, 0.7845, 0.9313], ["C", "2i", 0.222, 0.3358, 0.9237], ["C", "2i", 0.2397, 0.9535, 0.993], ["C", "2i", 0.2652, 0.2098, 0.9854], ["C", "2i", 0.2944, 0.3016, 0.7624], ["C", "2i", 0.3087, 0.7814, 0.4524], ["C", "2i", 0.3693, 0.0708, 0.1379], ["C", "2i", 0.3819, 0.2246, 0.1258], ["C", "2i", 0.3975, 0.6351, 0.618], ["C", "2i", 0.4143, 0.789, 0.601], ["C", "2i", 0.4705, 0.0653, 0.2778], ["H", "2i", 0.0192, 0.4255, 0.2697], ["H", "2i", 0.0098, 0.0435, 0.6979], ["H", "2i", 0.083, 0.3349, 0.8938], ["H", "2i", 0.1194, 0.2622, 0.422], ["H", "2i", 0.2137, 0.7197, 0.0046], ["H", "2i", 0.2528, 0.1688, 0.65], ["H", "2i", 0.2539, 0.3945, 0.7197], ["H", "2i", 0.2705, 0.467, 0.0358], ["H", "2i", 0.4337, 0.317, 0.7942], ["H", "2i", 0.4595, 0.9532, 0.2953], ["O", "2i", 0.2986, 0.5054, 0.5186], ["O", "2i", 0.4965, 0.3645, 0.2403], ["N", "2i", 0.1795, 0.0413, 0.9034], ["N", "2i", 0.223, 0.7767, 0.3297]], "relaxed_in": "r²SCAN+rVV10", "starting_structure": "a measured one from the Crystallography Open Database"}, "ground_state": {"method": "r²SCAN+rVV10", "program": "dft", "energy_above_hull_meV_per_atom": 248, "magnetic_order": "none"}, "notes_on_the_results": {"notes": ["Without the coupling, neither edge is a threefold level that lies clear of the other bands, so no split-off energy is given.", "The remaining notes are on the crystal's structure and ground state.", "Its volume ends 7% smaller than in the measured structure from which it began. The calculation leaves out thermal and zero-point expansion.", "In our tests on crystals of molecules, so narrow a gap in r²SCAN+rVV10 was typically 25 to 40% narrower than HSE06's, which may itself be too narrow."]}, "run_times": {"this_property": ["r²SCAN single point, 2 runs (56 atoms): 8 s (3×3×3 k-mesh) and 28 s (80 k-points) on 16 vCPUs (Intel Xeon).", "r²SCAN single point with band energies, 2 runs (56 atoms, 3×3×3 k-mesh): 25 s (bands at 108 k-points) and 38 s (bands at 60 k-points) on 16 vCPUs (Intel Xeon).", "r²SCAN+SOC single point with band energies (56 atoms, 3×3×3 k-mesh, with a search for the band edges over many further k-points): 32 s on 16 vCPUs (Intel Xeon).", "Together these used 35 vCPU-minutes."]}}